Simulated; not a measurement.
{"formula": "BaPtZnIn2", "space_group": "P4/nmm", "property": "Bader charges", "method": {"name": "r²SCAN, with Bader's analysis of the density", "program": "our DFT code", "known_error": "In our tests on over 100 crystals, our DFT code's and VASP's mean charges of an element differed by 0.01 e in the median, and by about 0.3 e at most, in perchlorates, where our DFT code's match a calculation with all the electrons."}, "notes": ["Sites are numbered by element in the order of the structure's list, and are given only where an element's atoms differ by 0.05 e or more.", "A Bader charge is not an oxidation state: in a salt it's usually smaller, and in an alloy it also counts how the atoms share the space.", "Our own script averages the atoms' charges, and gives any maximum of the density on a bond between two like atoms of a non-metal or metalloid to those atoms.", "Electrons between the atoms, as in an electride, count as an atom's unless the density has a maximum there.", "The values leave out spin–orbit coupling."], "structure": {"origin_choice": 2, "cell": {"a": 4.736, "c": 11.169}, "sites": [["Ba", "2c", 0.25, 0.25, 0.2478], ["Pt", "2c", 0.25, 0.25, 0.6249], ["Zn", "2a", 0.75, 0.25, 0], ["In", "2b", 0.75, 0.25, 0.5], ["In", "2c", 0.25, 0.25, 0.8682]], "relaxed_in": "r²SCAN", "starting_structure": "a calculated one from the Open Quantum Materials Database"}, "values": {"mean_charges_e": {"Ba": 1.29, "Pt": -1.36, "Zn": -0.26, "In": 0.17}, "charges_of_unlike_sites_e": {"In1": 0.5, "In2": -0.17}, "mean_basin_volumes_Å3": {"Ba": 26.9, "Pt": 29.6, "Zn": 21.5, "In": 23.6}}, "ground_state": {"method": "r²SCAN", "program": "our DFT code", "energy_above_hull_meV_per_atom": 55, "magnetic_order": "none"}, "run_times": {"this_property": ["Our DFT code, r²SCAN single point with Bader charges (10 atoms, 384 k-points): 30 s on 4 vCPUs (AMD EPYC)."]}}